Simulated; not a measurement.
{"formula": "Ba4UTi3O12", "space_group": "I4/mmm", "property": "relaxed structure and formation energy", "method": {"name": "r²SCAN+U (U = 1 eV on uranium and 1.4 eV on Ti)", "program": "dft", "known_error": "On oxides and halides of Ce and uranium in our tests, it missed measured formation enthalpies by 0.04 eV per atom on average."}, "notes": ["A learned potential took the relaxation's first steps, and DFT finished it. No distortion of lower symmetry was looked for, except any that an order of spins or orbitals brings, so the crystal may be unstable against one.", "The values with spin–orbit coupling rest on a further run, with no atom moved and the spins started along c. All the others leave it out.", "The hull is built from a list of measured and predicted phases of these elements, in the same method. Most of those were relaxed by a learned potential and then loosely by DFT, which in a few left the potential's cell as it was.", "The energies of the metals with a U, and of O₂, F₂ and Cl₂, each have a shift that is fitted to measured formation enthalpies.", "A label such as Ti1 counts that element's sites, in the structure's order.", "The formation energy is relative to bcc Ba, uranium's fitted energy, Ti's fitted energy and O₂'s fitted energy.", "Our list of phases has no other structure of this formula, so none was compared.", "The moments on uranium are the spins alone, without the orbital moment, which opposes the spin and is usually as large or larger. The real moments on uranium, and their order, may be quite different, or they may vanish.", "Uranium has no stable isotope, so this crystal is radioactive.", "The formation energy isn't corrected for spin–orbit coupling.", "In our tests on oxides, the gap in r²SCAN with a U missed measured ones by 0.5 eV on average, and was about as often too wide as too narrow.", "r²SCAN+U can choose the wrong magnetic order, or give one to a crystal that really has none.", "With a U, an order of the d orbitals can distort a crystal far more than it really does."], "caution": "Some of these results are doubtful; see the notes after them.", "structure": {"cell": {"a": 8.251, "c": 8.175}, "sites": [["Ba", "8f", 0.25, 0.25, 0.25], ["U", "2a", 0, 0, 0], ["Ti", "2b", 0, 0, 0.5], ["Ti", "4c", 0, 0.5, 0], ["O", "4d", 0, 0.5, 0.25], ["O", "4e", 0, 0, 0.2598], ["O", "8i", 0.2572, 0, 0], ["O", "8j", 0.2389, 0.5, 0]], "relaxed_in": "r²SCAN+U (U = 1 eV on uranium and 1.4 eV on Ti)", "before_relaxation": {"source": "a calculated one from the Alexandria database", "space_group": "Im-3m", "cell": {"a": 8.272}, "sites": [["Ba", "8c", 0.25, 0.25, 0.25], ["U", "2a", 0, 0, 0], ["Ti", "6b", 0, 0.5, 0.5], ["O", "12d", 0.25, 0, 0.5], ["O", "12e", 0.2585, 0, 0]]}}, "values": {"formation_energy_eV_per_atom": -3.389, "energy_above_hull_meV_per_atom": 30, "band_gap_eV": 0.58, "density_g_per_cm3": 6.7, "volume_Å3_per_atom": 13.91, "magnetic_order": "antiferromagnetic", "kind_of_order_is_decided_in_this_method": true, "net_moment_μB_per_formula_unit": 0.0, "band_gap_with_spin_orbit_eV": 0.56, "dimensions_of_bonding": 3, "is_polar": false, "nearest_neighbours_Å": {"Ti–O": 1.96, "U–O": 2.12, "Ba–O": 2.9}, "neighbours": {"Ba": "12 O (4 at 2.90, 4 at 2.91 and 4 at 2.92 Å) [BaO₁₂ cuboctahedron]", "U": "6 O at 2.12 Å [UO₆ octahedron]", "Ti1": "6 O (2 at 1.96 and 4 at 2.15 Å) [TiO₆ octahedron]", "Ti2": "6 O (2 at 1.97, 2 at 2.00 and 2 at 2.04 Å) [TiO₆ octahedron]", "O1 and O4": "2 Ti at 1.97 to 2.15 Å (180° apart) and 4 Ba at 2.91 to 2.92 Å", "O2 and O3": "1 Ti at 1.96 to 2.00 Å, 1 U at 2.12 Å and 4 Ba at 2.90 to 2.92 Å"}, "shortest_distances_of_other_pairs_Å": {"Ba–U": 3.56, "Ba–Ti": 3.56}, "lowest_mixture_of_other_formulas": [{"formula": "BaTiO3", "space_group": "R3m", "share_of_atoms": 0.75, "formation_energy_eV_per_atom": -3.412, "structure_is_from": "the Materials Project"}, {"formula": "BaUO3", "space_group": "Pnma", "share_of_atoms": 0.25, "formation_energy_eV_per_atom": -3.439, "structure_is_from": "the Materials Project"}], "energy_above_that_mixture_meV_per_atom": 30}, "notes_on_the_results": {"notes": ["The crystal's relaxation began in space group Im-3m with 20 atoms in the primitive cell, and didn't keep that symmetry.", "Through its 12 O, Ba shares faces with 6 Ba, 2 U and 6 Ti, and corners with 12 Ba. Through its 6 O, U shares faces with 8 Ba, and corners with 6 Ti. Through its 6 O, each Ti shares faces with 8 Ba, and corners with 2 U and 4 Ti (Ti–O–Ti 180°).", "Occupations of the f and d shells' natural orbitals, out of 1 for each spin, with U = 1.4 eV on Ti and 1 eV on uranium: U, majority 1.00, 0.23 × 2, 0.22, 0.10 × 2, 0.09 and minority 0.18 × 3, 0.09 × 3, 0.00; Ti2, majority 0.29, 0.27, 0.25, 0.18, 0.16 and minority 0.29, 0.27, 0.18, 0.17, 0.16; Ti1, majority 0.89, 0.26, 0.19, 0.13 × 2 and minority 0.23, 0.19, 0.11 × 2, 0.08. These 5f orbitals are found without spin–orbit coupling, which would mix them, so the real states are combinations of them.", "The electrons with a U may settle in several states, and this is the lowest that a search found in this cell. The orbitals with a U have less symmetry than the starting structure, and the atoms were free to follow.", "Whether the band gap is direct is left open, since the calculated cell, of 40 atoms, is nearly 8 copies of a smaller one, whose bands it folds together."]}, "run_times": {"relaxation_and_ground_state": ["The learned potential PET-OMat, first guess at the structure, which DFT may not use (20 atoms): 8 s on 4 vCPUs (AMD EPYC).", "r²SCAN+U single point, 8 runs (20 atoms): from 23 s (4×4×4 k-mesh, light settings) to 79 s (32 k-points, spin-polarised) on 4 vCPUs (Intel Xeon), summing to 6.0 min.", "r²SCAN+U single point, 10 runs (spin-polarised): from 15 s (40 atoms, 3×3×3 k-mesh, light settings) to 63 s (40 atoms, 32 k-points, light settings) on 16 vCPUs, summing to 6.3 min.", "r²SCAN+U search for the lowest filling of the orbitals, 3 runs (spin-polarised, light settings): from 30 s (40 atoms, 4 k-points) to 11 min (20 atoms, 2×2×2 k-mesh) on 4 vCPUs (Intel Xeon), summing to 17 min.", "r²SCAN+U relaxation, 5 runs (20 atoms): from 29 s (6×6×6 k-mesh, 5 steps) to 6.7 min (192 k-points, spin-polarised, 9 steps) on 16 vCPUs (Intel Xeon), summing to 17 min.", "r²SCAN+U single point with band energies, 4 runs (40 atoms, spin-polarised): from 37 s (3×3×3 k-mesh, bands at 12 k-points) to 1.7 min (96 k-points, bands at 47 k-points) on 16 vCPUs (Intel Xeon), summing to 5.2 min.", "r²SCAN+U+SOC single point with band energies (40 atoms, 3×3×3 k-mesh, bands at 12 k-points): 11 min on 16 vCPUs (Intel Xeon).", "Together these used 12 vCPU-hours."]}}